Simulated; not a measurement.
{"formula": "Ga2O3", "crystal": "β-Ga2O3", "space_group": "C2/m", "property": "how much a point defect lowers the lattice thermal conductivity", "of": {"defect": "Al on Ga's site", "site": "4i (0.0907, 0, 0.295)", "charge": 0, "unpaired_electrons": 0, "guest's_distance_from_that_site_in_r²SCAN_Å": 0.0, "masses_amu": {"Al": 27.0, "Ga": 69.7}, "1e20_per_cm3_as_percent_of_the_atoms": 0.11}, "series": ["Defects on Ga's site in β-Ga2O3, at a charge of 0, as scatterers of heat", "Al on Ga's site in β-Ga2O3, at each charge, as a scatterer of heat", "Al on Ga's site in different crystals, at a charge of 0, as a scatterer of heat"], "method": {"programs": "VASP 6.6.1 for the forces, phono3py 4.13 for three-phonon scattering and the Boltzmann equation, FourPhonon 1.3 for four-phonon scattering, and our own scripts for the sum over the three lowest branches, isotope scattering (by Tamura's formula), relaxations, force constants and T-matrix", "steps": ["The defect's spin and starting structure were taken from a separate search of ours in VASP, among several structures.", "It was relaxed in r²SCAN in supercells of 90 and 160 sites, and from r²SCAN's structure in HSE06 and in PBEsol in 90, each at that method's own lattice constants. Its distances and stretching constants are given for the large supercell in r²SCAN, and for the small one in the other two.", "In each of those, force constants were calculated for the guest and its first neighbours, and for any far-moved or spin-bearing atoms and their neighbours, by moves of ±0.02 Å, with symmetry used for equivalent atoms. In r²SCAN's small supercell that was done for the nearest 15 atoms, out to about the second neighbours, and every method takes the outer ones' part from there. HSE06 and PBEsol take the change from the small supercell to the large one from r²SCAN. Further out, to about 9 Å, the change in the force constants comes from the defect's strain and the pure crystal's third-order constants.", "Each phonon's rate of scattering is the T-matrix's, which holds to all orders for one defect in an endless crystal (after Mingo and others, 2010). It's averaged over the defect's orientations, multiplied by the concentration, and added to the phonon's other rates. A rate that is given for a frequency is a weighted mean over the phonons within about 12% of it, each scaled to it as the fourth power (or within about 20% and as the square, for the pure crystal's). So near a sharp resonance it can be far from the rate at that very frequency. Mass and bonds interfere, so their separate parts don't add up to the whole. A resonance here is a frequency at which one scattering channel's phase shift rises through an odd multiple of π/2, where that channel scatters as strongly as it can. It may be sharp or very broad, and is counted only if the shift goes on by at least 0.1π before it falls back. The shifts are found with the crystal's spectrum smoothed over about 0.2% of its highest frequency, so a resonance that needs a sharper feature of that spectrum, such as a flat band's edge, isn't counted. In 200 tests on coarser grids of frequencies and wavevectors, 96% gave the same result within 3%. In the others the lowest resonance moved by up to 60%, or was found on only one grid.", "The pure crystal was relaxed in each method, at 0 K and with no thermal expansion. HSE06's was relaxed in r²SCAN with the hybrid's change in the forces and stress added, as found in a supercell of 90 atoms.", "Its harmonic force constants come from moving each atom by ±0.02 Å, in r²SCAN in a supercell of 160 atoms. HSE06's and PBEsol's are those, plus the method's own difference from r²SCAN in 90 atoms. Each supercell has one k-point, away from Γ, and a cutoff of 420 eV. The dipoles' long-range part has VASP's Born charges in PBEsol, and the electronic permittivity in r²SCAN from our DFT code. It's multiplied by 1.05 in HSE06 and 0.91 in PBEsol, as fitted to their distant force constants.", "Its third- and fourth-order constants were fitted to the forces in small, randomly shaken supercells, in r²SCAN and in PBEsol. HSE06 has no fit of its own. It takes r²SCAN's, with the third order multiplied by 0.99, the ratio of the two methods' cubic forces in one shaken supercell.", "The conductivity is the lattice's alone, with three-phonon, four-phonon and natural isotope scattering, and is a mean over directions unless one is named. Relaxation times were summed over a mesh of 2,990 wavevectors, except in the three lowest branches, which our own script summed over 6,000 distinct ones that crowd towards Γ. There the three- and four-phonon rates are interpolated, with the three-phonon ones near Γ calculated on meshes two and four times as fine. For longer waves than were calculated, both are taken to fall as the square of the frequency. What the full solution of the Boltzmann equation adds to the relaxation times' result was taken from a mesh of 126 wavevectors, and the tunnelling between branches was added."], "known_error": "This method missed our pass mark against measurements at 300 K. For 11 impurities that give few free carriers, r²SCAN's added thermal resistivity is typically off by a factor of 1.6, either way, where the mark was 1.5. The worst three are off by 2.5 to 3, and the conductivity itself typically by 22%. Of 21 pairs of their samples that differ clearly, 15 are in the right order. A twelfth impurity gave no result. No oxide is in that check. The change in the force constants is cut off beyond the nearest atoms, in every method alike. Against r²SCAN's own forces for a frozen sound wave, on ten dopants, that put the bonds' part of the scattering off by about 10% in the middle of the acoustic band, and by a typical factor of 1.5 (2.7 at worst) at the lowest frequencies tested, either way. Against published calculations of 12 defects, r²SCAN's added resistivity is within 40% for nine. For three shallow dopants it's about two to four times smaller than theirs, which we haven't explained."}, "results": {"r²SCAN": {"mean_conductivity_at_300_K_W_per_m_K": {"pure": 19.0, "1e17 per cm³": 19.0, "1e18 per cm³": 19.0, "1e19 per cm³": 18.9, "1e20 per cm³": 18.2, "1e21 per cm³": 14.6}, "defects_per_cm3_that_lower_it_by": {"a tenth": 2.7e+20, "half": "over 1e21"}, "with_1e20_defects_per_cm3": {"fall_at_300_K_percent": 4.5, "added_thermal_resistivity_at_300_K_m_K_per_kW": 2.5, "conductivity_at_300_K_with_part_of_the_scattering_W_per_m_K": {"the change of mass alone": 18.4, "the change of the bonds alone": 18.7}, "other_conductivities_W_per_m_K": {"along a, at 300 K": {"pure": 14.1, "with_defects": 13.6}, "along b, at 300 K": {"pure": 24.5, "with_defects": 23.0}, "across a and b, at 300 K": {"pure": 18.6, "with_defects": 17.8}, "at 200 K": {"pure": 32.5, "with_defects": 30.1}, "at 400 K": {"pure": 13.6, "with_defects": 13.2}, "at 600 K": {"pure": 8.71, "with_defects": 8.54}, "with boundaries that limit free paths to 20 nm, at 300 K": {"pure": 6.17, "with_defects": 5.85}, "with boundaries that limit free paths to 100 nm, at 300 K": {"pure": 10.2, "with_defects": 9.59}, "with boundaries that limit free paths to 1000 nm, at 300 K": {"pure": 15.0, "with_defects": 14.2}}, "below_which_half_of_the_heat_is_carried_by_relaxation_times_at_300_K": {"frequency_THz": {"pure": 2.3}, "free_path_nm": {"pure": 79}}, "mean_scattering_rates_of_phonons_at_300_K_per_ns": {"1 THz": {"by_the_defects": 0.044, "by_their_mass_alone": 0.029, "by_their_bonds_alone": 0.013, "in_the_pure_crystal": 16}, "1.5 THz": {"by_the_defects": 0.21, "by_their_mass_alone": 0.14, "by_their_bonds_alone": 0.055, "in_the_pure_crystal": 36}, "2 THz": {"by_the_defects": 0.82, "by_their_mass_alone": 0.51, "by_their_bonds_alone": 0.22, "in_the_pure_crystal": 63}, "3 THz": {"by_the_defects": 4.0, "by_their_mass_alone": 2.5, "by_their_bonds_alone": 1.2, "in_the_pure_crystal": 130}, "4 THz": {"by_the_defects": 18, "by_their_mass_alone": 12, "by_their_bonds_alone": 8.3, "in_the_pure_crystal": 210}, "6 THz": {"by_the_defects": 50, "by_their_mass_alone": 33, "by_their_bonds_alone": 14, "in_the_pure_crystal": 320}}}, "lowest_resonance": {"frequency_THz": 5.8}, "the_guest's_neighbours": [{"to": "3 O", "distance_Å": 1.77, "stretching_constant_eV_per_Å2": 13.7}, {"to": "1 O", "distance_Å": 1.8, "stretching_constant_eV_per_Å2": 10.6}], "Ga's_neighbours_in_the_pure_crystal": [{"to": "3 O", "distance_Å": 1.84, "stretching_constant_eV_per_Å2": 13.2}, {"to": "1 O", "distance_Å": 1.87, "stretching_constant_eV_per_Å2": 10.5}], "principal_stiffnesses_against_moving_that_atom_alone_eV_per_Å2": {"Al": [22.8, 27.0, 29.8], "Ga in the pure crystal": [19.5, 24.7, 26.8]}}, "HSE06": {"mean_conductivity_at_300_K_W_per_m_K": {"pure": 16.4, "1e17 per cm³": 16.4, "1e18 per cm³": 16.4, "1e19 per cm³": 16.4, "1e20 per cm³": 15.9, "1e21 per cm³": 13.2}, "defects_per_cm3_that_lower_it_by": {"a tenth": 3.5e+20, "half": "over 1e21"}, "with_1e20_defects_per_cm3": {"fall_at_300_K_percent": 3.5, "added_thermal_resistivity_at_300_K_m_K_per_kW": 2.2, "conductivity_at_300_K_with_part_of_the_scattering_W_per_m_K": {"the change of mass alone": 16.0, "the change of the bonds alone": 16.3}, "other_conductivities_W_per_m_K": {"along a, at 300 K": {"pure": 12.1, "with_defects": 11.8}, "along b, at 300 K": {"pure": 20.9, "with_defects": 19.9}, "across a and b, at 300 K": {"pure": 16.3, "with_defects": 15.8}, "at 200 K": {"pure": 27.7, "with_defects": 26.1}, "at 400 K": {"pure": 11.8, "with_defects": 11.5}, "at 600 K": {"pure": 7.61, "with_defects": 7.5}, "with boundaries that limit free paths to 20 nm, at 300 K": {"pure": 5.65, "with_defects": 5.42}, "with boundaries that limit free paths to 100 nm, at 300 K": {"pure": 9.04, "with_defects": 8.62}, "with boundaries that limit free paths to 1000 nm, at 300 K": {"pure": 13.1, "with_defects": 12.5}}, "below_which_half_of_the_heat_is_carried_by_relaxation_times_at_300_K": {"frequency_THz": {"pure": 2.2}, "free_path_nm": {"pure": 74}}, "mean_scattering_rates_of_phonons_at_300_K_per_ns": {"1 THz": {"by_the_defects": 0.037, "by_their_mass_alone": 0.028, "by_their_bonds_alone": 0.0075, "in_the_pure_crystal": 21}, "1.5 THz": {"by_the_defects": 0.19, "by_their_mass_alone": 0.14, "by_their_bonds_alone": 0.038, "in_the_pure_crystal": 47}, "2 THz": {"by_the_defects": 0.73, "by_their_mass_alone": 0.52, "by_their_bonds_alone": 0.18, "in_the_pure_crystal": 82}, "3 THz": {"by_the_defects": 3.3, "by_their_mass_alone": 2.2, "by_their_bonds_alone": 0.88, "in_the_pure_crystal": 160}, "4 THz": {"by_the_defects": 16, "by_their_mass_alone": 10, "by_their_bonds_alone": 7.2, "in_the_pure_crystal": 280}, "6 THz": {"by_the_defects": 48, "by_their_mass_alone": 38, "by_their_bonds_alone": 8.2, "in_the_pure_crystal": 380}}}, "lowest_resonance": {"frequency_THz": 5.3}, "the_guest's_neighbours": [{"to": "3 O", "distance_Å": 1.77, "stretching_constant_eV_per_Å2": 13.4}, {"to": "1 O", "distance_Å": 1.8, "stretching_constant_eV_per_Å2": 10.2}], "Ga's_neighbours_in_the_pure_crystal": [{"to": "3 O", "distance_Å": 1.84, "stretching_constant_eV_per_Å2": 12.8}, {"to": "1 O", "distance_Å": 1.87, "stretching_constant_eV_per_Å2": 9.9}], "principal_stiffnesses_against_moving_that_atom_alone_eV_per_Å2": {"Al": [22.7, 26.8, 29.8], "Ga in the pure crystal": [19.4, 24.2, 26.8]}}, "PBEsol": {"mean_conductivity_at_300_K_W_per_m_K": {"pure": 17.2, "1e17 per cm³": 17.2, "1e18 per cm³": 17.2, "1e19 per cm³": 17.1, "1e20 per cm³": 16.5, "1e21 per cm³": 13.4}, "defects_per_cm3_that_lower_it_by": {"a tenth": 3e+20, "half": "over 1e21"}, "with_1e20_defects_per_cm3": {"fall_at_300_K_percent": 4.1, "added_thermal_resistivity_at_300_K_m_K_per_kW": 2.5, "conductivity_at_300_K_with_part_of_the_scattering_W_per_m_K": {"the change of mass alone": 16.7, "the change of the bonds alone": 17.0}, "other_conductivities_W_per_m_K": {"along a, at 300 K": {"pure": 12.5, "with_defects": 12.1}, "along b, at 300 K": {"pure": 22.4, "with_defects": 21.2}, "across a and b, at 300 K": {"pure": 16.8, "with_defects": 16.2}, "at 200 K": {"pure": 29.1, "with_defects": 27.1}, "at 400 K": {"pure": 12.3, "with_defects": 12.0}, "at 600 K": {"pure": 7.93, "with_defects": 7.79}, "with boundaries that limit free paths to 20 nm, at 300 K": {"pure": 5.83, "with_defects": 5.55}, "with boundaries that limit free paths to 100 nm, at 300 K": {"pure": 9.48, "with_defects": 8.98}, "with boundaries that limit free paths to 1000 nm, at 300 K": {"pure": 13.8, "with_defects": 13.1}}, "below_which_half_of_the_heat_is_carried_by_relaxation_times_at_300_K": {"frequency_THz": {"pure": 2.2}, "free_path_nm": {"pure": 72}}, "mean_scattering_rates_of_phonons_at_300_K_per_ns": {"1 THz": {"by_the_defects": 0.047, "by_their_mass_alone": 0.033, "by_their_bonds_alone": 0.01, "in_the_pure_crystal": 18}, "1.5 THz": {"by_the_defects": 0.23, "by_their_mass_alone": 0.16, "by_their_bonds_alone": 0.047, "in_the_pure_crystal": 40}, "2 THz": {"by_the_defects": 0.95, "by_their_mass_alone": 0.63, "by_their_bonds_alone": 0.21, "in_the_pure_crystal": 70}, "3 THz": {"by_the_defects": 5.0, "by_their_mass_alone": 3.4, "by_their_bonds_alone": 1.3, "in_the_pure_crystal": 140}, "4 THz": {"by_the_defects": 20, "by_their_mass_alone": 15, "by_their_bonds_alone": 7.4, "in_the_pure_crystal": 230}, "6 THz": {"by_the_defects": 55, "by_their_mass_alone": 32, "by_their_bonds_alone": 21, "in_the_pure_crystal": 350}}}, "lowest_resonance": {"frequency_THz": 5.1}, "the_guest's_neighbours": [{"to": "3 O", "distance_Å": 1.78, "stretching_constant_eV_per_Å2": 13.0}, {"to": "1 O", "distance_Å": 1.81, "stretching_constant_eV_per_Å2": 10.0}], "Ga's_neighbours_in_the_pure_crystal": [{"to": "3 O", "distance_Å": 1.84, "stretching_constant_eV_per_Å2": 12.2}, {"to": "1 O", "distance_Å": 1.87, "stretching_constant_eV_per_Å2": 9.6}], "principal_stiffnesses_against_moving_that_atom_alone_eV_per_Å2": {"Al": [21.2, 25.4, 27.9], "Ga in the pure crystal": [18.0, 22.8, 25.0]}}}, "agreement": "At 300 K, 1e20 of these defects per cm³ lower the mean conductivity by 4.5% in r²SCAN, 3.5% in HSE06 and 4.1% in PBEsol. So the methods agree closely on the added resistivity, whose largest value is 1.11 times the smallest. Beside that of the Ga that it replaces, the guest's mean stiffness is 12% higher in r²SCAN, 13% higher in HSE06 and 13% higher in PBEsol. In every method the change of mass alone scatters more than that of the bonds. The lowest resonance is at 5.8 THz in r²SCAN, 5.3 THz in HSE06 and 5.1 THz in PBEsol.", "structure": {"host": {"cell_in_Å": {"r²SCAN": {"a": 12.276, "b": 3.047, "c": 5.822, "β": 103.8}, "HSE06": {"a": 12.285, "b": 3.042, "c": 5.807, "β": 103.736}, "PBEsol": {"a": 12.273, "b": 3.049, "c": 5.811, "β": 103.733}}, "sites_in_r²SCAN": [["Ga", "4i", 0.0907, 0.0, 0.295], ["Ga", "4i", 0.3412, 0.0, 0.1853], ["O", "4i", 0.1647, 0.0, 0.6094], ["O", "4i", 0.1733, 0.0, 0.0629], ["O", "4i", 0.4963, 0.0, 0.7561]], "starting_structure": "a measured one from the Crystallography Open Database"}, "the_guest's_place_in_r²SCAN_as_fractions_of_the_cell": [0.09, 0.0, 0.294], "nearby_atoms_in_r²SCAN_in_Å_from_the_guest_with_x_along_a_and_y_in_the_plane_of_a_and_b": [["Al", 0.0, 0.0, 0.0], ["O", 0.43, 0.0, 1.72], ["O", -0.96, -1.46, -0.28], ["O", -0.96, 1.46, -0.28], ["O", 1.3, 0.0, -1.25], ["Ga", -0.01, 3.03, 0.0], ["Ga", -0.01, -3.03, 0.0], ["Ga", 3.22, 0.0, -0.61], ["Ga", 0.12, -1.51, 2.92], ["Ga", 0.12, 1.51, 2.92], ["O", 2.88, 1.53, 0.55], ["O", -3.27, 0.0, 0.54], ["O", 2.88, -1.53, 0.55], ["Ga", -2.88, -1.52, -0.62], ["Ga", -2.88, 1.52, -0.62], ["O", -2.73, 0.0, -2.02]]}, "notes": {"on all the methods": ["These values are for this defect alone, spread at random, with no clusters or precipitates. The higher concentrations may be far more than the crystal can dissolve.", "Spin–orbit coupling is left out.", "In r²SCAN, the added resistivity at 1e20 per cm³ changes by 3.1% without the finest mesh of wavevectors, by relaxation times, and by 1% if the second neighbours' own force constants come from the strain alone.", "One of the pure crystal's shear moduli can be found from its long waves in two ways, which elasticity requires to agree. As speeds of sound, they differ by 8% in r²SCAN, probably from errors in the supercell's most distant force constants. ", "The pure crystal's own force constants and scattering rates were calculated once beforehand, in 1,291 core-hours, which the runs below leave out."]}, "run_times": ["r²SCAN relaxation in VASP (90 atoms): 576 s on 16 vCPUs (Intel Xeon).", "r²SCAN force constants in VASP, 5 runs (90 atoms): 1,331 to 1,900 s each on 16 vCPUs (AMD EPYC, Intel Xeon).", "the change in the force constants, and the supercell's stability, 4 runs: 1 to 2 s each on 4 vCPUs (AMD EPYC, Intel Xeon).", "r²SCAN relaxation in VASP (160 atoms): 2,436 s on 32 vCPUs (AMD EPYC).", "r²SCAN force constants in VASP, 4 runs (160 atoms): 1,816 to 3,798 s each on 32 vCPUs (AMD EPYC, Intel Xeon).", "the T-matrix, and the Boltzmann equation in phono3py, 3 runs: 149 to 154 s each on 16 vCPUs (AMD EPYC, Intel Xeon).", "the scattering's phase shifts, for any resonances, 3 runs: 69 to 94 s each on 16 vCPUs (AMD EPYC).", "HSE06 relaxation in VASP (90 atoms): 1,141 s on 32 vCPUs (AMD EPYC).", "HSE06 force constants in VASP, 4 runs (90 atoms): 2,492 to 3,037 s each on 32 vCPUs (AMD EPYC, Intel Xeon).", "PBEsol relaxation in VASP (90 atoms): 201 s on 16 vCPUs (Intel Xeon).", "PBEsol force constants in VASP (90 atoms): 2,564 s on 16 vCPUs (AMD EPYC)."]}